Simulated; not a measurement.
{"formula": "GaO(OH)", "space_group": "Pmn2_1", "property": "lattice thermal conductivity", "of": {"temperature_K": 300}, "method": {"name": "the phonons' Boltzmann equation with three-phonon, four-phonon and isotope scattering, and wave-like tunnelling between branches, on forces from r²SCAN", "program": "The DFT code, phono3py 4.13 and FourPhonon 1.3, with our own scripts for the force constants", "known_error": "In our test of r²SCAN near 300 K on 44 crystals that are bonded in three dimensions, it lay typically 13% above single crystals' measured values and 50% above polycrystals', and one in ten was off by a factor of 2. None of those was a metal or a magnet, or held hydrogen."}, "notes": ["The conductivity is a mean over directions, for the perfect lattice as it is at 0 K, whether or not that survives to this temperature.", "The force constants were fitted to the forces in 178 randomly displaced supercells, with Born charges found by perturbation theory with r²SCAN.", "The strongest bonds set the cubic forces' share, which says little of a loosely held atom.", "The carriers' medians are weighted by the heat that each mode carries, and that of the free path needn't be the product of the other two. These medians follow whichever modes still carry the heat, so more scattering can raise them.", "Branches are counted from the lowest at each wavevector.", "The phonons' mesh has 1,215 wavevectors, and a listed mode's share of the heat is that of all its equivalent wavevectors together. The modes nearest Γ also stand for the longer waves that the mesh misses, so their shares, and those of the lowest frequencies, depend on the mesh.", "Tunnelling between branches is in the conductivity, and is left out of the shares of the heat and of the medians.", "The grains' walls are taken to scatter every phonon. The values by axis within one grain include tunnelling.", "The crystal is taken as perfectly ordered, and any mixing of its elements on one kind of site, as in a solid solution, would usually lower the conductivity, and greatly if their masses differ widely.", "Hydrogen's zero-point motion is large, and its effect on the force constants is left out. In our test, r²SCAN gave LiH 1.5 times its measured conductivity, and NaH 3 times a pressed pellet's.", "An element's sites are numbered in the order in which the structure lists them.", "Wavevectors q are in the reciprocal axes of the conventional cell.", "The remaining notes are on the crystal's structure and ground state.", "A real form can lie above another if it is made at high pressure or temperature. DFT can also misrank two forms, as r²SCAN puts rutile above anatase, and hcp Co above bcc.", "The gap in r²SCAN is typically 20 to 30% too narrow, by our tests."], "structure": {"cell": {"a": 2.958, "b": 4.346, "c": 4.905}, "sites": [["Ga", "2a", 0, 0.2216, 0], ["O", "2a", 0, 0.0068, 0.3473], ["O", "2a", 0, 0.4983, 0.642], ["H", "2a", 0, 0.3117, 0.5184]], "relaxed_in": "r²SCAN", "starting_structure": "a calculated one from the Materials Project"}, "values": {"conductivity_W_per_m_K": 12, "conductivity_by_axis_W_per_m_K": {"a": 17, "b": 9.8, "c": 10}, "isotopically_pure_conductivity_W_per_m_K": 13, "conductivity_in_100_nm_grains_W_per_m_K": 8.4, "conductivity_by_axis_within_one_100_nm_grain_W_per_m_K": {"a": 12, "b": 6.4, "c": 7.0}, "frequency_below_which_heat_is_carried_in_100_nm_grains_cm-1": {"50%": 129, "90%": 323}, "percent_of_heat_by_the_lowest_three_branches_in_100_nm_grains": 67, "lattice_thermal_diffusivity_mm2_per_s": 4.1, "isochoric_heat_capacity_MJ_per_m3_K": 3.06, "heat_carriers": {"median_free_path_nm": 32, "median_speed_km_per_s": 3.8, "median_lifetime_ps": 7.2, "percent_of_heat_capacity_that_carries_half_the_heat": 1.2}, "frequency_below_which_heat_is_carried_cm-1": {"50%": 97, "90%": 266}, "percent_of_heat_by_frequency_cm-1": {"0 to 50": 15, "50 to 100": 36, "100 to 150": 19, "150 to 200": 11, "200 to 250": 6, "250 to 300": 4, "300 to 350": 2, "350 to 400": 2, "over 400": 4}, "percent_of_heat_by_branch": {"1": 25, "2": 26, "3": 26, "4": 7, "5": 6, "6": 3, "7 to 24": 8}, "modes_that_carry_the_most_heat": [{"branch": 3, "at": "q = (1/15, 0, 0)", "equivalent_wavevectors": 2, "frequency_cm-1": 61, "speed_km_per_s": 7.9, "lifetime_ps": 45, "percent_of_heat": 4.3}, {"branch": 3, "at": "q = (1/15, 0, 1/9)", "equivalent_wavevectors": 4, "frequency_cm-1": 79, "speed_km_per_s": 7.2, "lifetime_ps": 20, "percent_of_heat": 2.7}, {"branch": 2, "at": "q = (1/15, 0, 0)", "equivalent_wavevectors": 2, "frequency_cm-1": 29, "speed_km_per_s": 3.9, "lifetime_ps": 110, "percent_of_heat": 2.6}, {"branch": 2, "at": "q = (0, 1/9, 1/9)", "equivalent_wavevectors": 4, "frequency_cm-1": 49, "speed_km_per_s": 4.2, "lifetime_ps": 51, "percent_of_heat": 2.6}, {"branch": 1, "at": "q = (1/15, 1/9, 1/9)", "equivalent_wavevectors": 8, "frequency_cm-1": 56, "speed_km_per_s": 3.9, "lifetime_ps": 26, "percent_of_heat": 2.1}, {"branch": 3, "at": "q = (1/15, 1/9, 0)", "equivalent_wavevectors": 4, "frequency_cm-1": 80, "speed_km_per_s": 6.9, "lifetime_ps": 14, "percent_of_heat": 1.9}, {"branch": 3, "at": "q = (0, 0, 1/9)", "equivalent_wavevectors": 2, "frequency_cm-1": 57, "speed_km_per_s": 7.3, "lifetime_ps": 21, "percent_of_heat": 1.8}, {"branch": 2, "at": "q = (1/15, 1/9, 1/9)", "equivalent_wavevectors": 8, "frequency_cm-1": 62, "speed_km_per_s": 4.5, "lifetime_ps": 16, "percent_of_heat": 1.6}], "heat_capacity_weighted_anharmonic_linewidth_percent_of_frequency": 1.7, "cubic_forces_at_classical_thermal_displacements_percent_of_harmonic": 16, "four_phonon_percent_of_heat_carrying_phonons_scattering": 5, "tunnelling_percent_of_conductivity": 2}, "ground_state": {"method": "r²SCAN", "program": "dft", "energy_above_hull_meV_per_atom": 14, "magnetic_order": "none"}, "notes_on_the_results": {"notes": ["The conductivity would be 5% higher without four-phonon scattering, and 1% lower in the relaxation-time approximation.", "Our own correction for the longest sound waves, which phono3py's mesh samples poorly, gives 13% of the conductivity.", "By the fitted force constants, the lowest optical mode at Γ is 159 cm⁻¹, moving the atoms mostly along a, with 90% of its kinetic energy on Ga; and the lowest mode of the waves that double the cell, at q = (0, 1/2, 0), is 113 cm⁻¹, moving the atoms mostly along a, with 83% of its kinetic energy on Ga and 17% on O (16% on O1). A mode can be low because its atoms are heavy, so these shares needn't show which atom is held most loosely.", "A separate calculation of its harmonic spectrum, by frozen waves, found no imaginary mode at its own wavevectors.", "The remaining notes are on the crystal's structure and ground state.", "The crystal lies 14 meV per atom above another structure of this formula, a measured one (COD 2106422) in space group Pnma."]}, "run_times": {"this_property": ["Drawing of randomly displaced supercells: 2 s on 4 vCPUs (Intel Xeon).", "r²SCAN single point, 182 runs: from 3 s (24 atoms, 18 k-points) to 36 s (40 atoms, 3×3×3 k-mesh) on 4 vCPUs, summing to 26 min.", "r²SCAN DFPT permittivity and Born charges with their ground state (8 atoms, 144 k-points, further k-points of its own for the field's response): 10 s on 4 vCPUs (Intel Xeon 6975P-C).", "phono3py and FourPhonon, phonon Boltzmann transport with three-phonon scattering and randomly sampled four-phonon processes, after a fit of force constants to given forces (8 atoms, 1,215 three-phonon q-points): 5.5 min on 16 vCPUs (AMD EPYC).", "Together these used 3.3 vCPU-hours."]}}